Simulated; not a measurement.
{"formula": "InGaS3", "space_group": "Cmc2_1", "property": "point defect", "of": {"defect": "Si on Ga's site"}, "method": {"name": "HSE06 supercell at one k-point, with the atoms held where r²SCAN+rVV10 left them after a search in PBEsol, and corrected for its size", "program": "VASP 6.6.1, with our DFT code for the band gap and the permittivities, and pydefect 0.10.1 for the correction", "known_error": "Twenty donors' levels were 0.13 eV from measured ones on average, but the eight deeper than 0.1 eV were 0.3 off and the worst 1.2."}, "notes": ["Charges from +1 to −1 were calculated, in a supercell of 50 atoms whose images lie 9.7 Å apart. There, at one mean-value k-point, away from Γ, VASP relaxed eleven defect structures with PBEsol, and then, with r²SCAN+rVV10, the best at each charge that the defect held. A relaxation stops, often at its first step in the second functional, once it is predicted to gain under 4 meV more in the first or 8 meV in the second, and that gain is counted. One that runs out of steps may have up to 50 meV left. The size correction (after Kumagai and Oba) uses a static permittivity of 6.7 to 12.6 by axis.", "Only the nearest neighbours are listed, so longer bonds may be left out.", "The remaining notes are on the crystal's structure and ground state.", "The gap in r²SCAN+rVV10 is typically 20 to 30% too narrow, by our tests."], "caution": "Some of these results are doubtful; see the notes after them.", "structure": {"cell": {"a": 3.763, "b": 19.235, "c": 6.157}, "sites": [["In", "4a", 0, 0.1667, 0], ["Ga", "4a", 0, 0.3856, 0.0555], ["S", "4a", 0, 0.0646, 0.7064], ["S", "4a", 0, 0.2797, 0.2402], ["S", "4a", 0, 0.3969, 0.6948]], "relaxed_in": "r²SCAN+rVV10", "starting_structure": "a calculated one from the Materials Project"}, "values": {"host_band_gap_eV": 2.77, "stable_charges": [1, 0], "further_charges_may_be_stable": true, "transition_levels": [{"charges": "+1/0", "above_valence_band_eV": 2.74, "below_conduction_band_eV": 0.04, "kind": "shallow donor"}]}, "ground_state": {"method": "r²SCAN+rVV10", "program": "our DFT code", "energy_above_hull_meV_per_atom": 0, "magnetic_order": "none"}, "notes_on_the_results": {"notes": ["VASP then ran HSE06 on three of the defect's structures and on the perfect cell, with the atoms held. Those are the states that were stable in r²SCAN or might become so, and the hybrid hasn't tested any other charge. The valence-band top is the perfect cell's highest level, moved by r²SCAN's step from its k-point to the true top, and the gap of 2.8 eV is HSE06's by our DFT code.", "As the Fermi level rises through the gap, the defect's charge goes from +1 to 0. (+1/0) is shallow: no deeper state of its electron was found, and a hydrogen-like model with a calculated band mass of 0.25 free-electron masses binds it by roughly 0.035 eV. No negative state was found to be stable in the gap (but no starting structure put a second electron into the first one's distortion).", "Counting from the valence-band top, the study from r²SCAN+rVV10's energies, in the same gap, has (+1/0) at 2.61 eV. That study's energy at a charge of 0 isn't plain r²SCAN's, whose self-interaction tends to spread a carrier. The trapped electron's energy is taken from its orbital, as calculated in the same structure without that carrier. Not all of that study's levels are settled.", "At a charge of +1, it has 4 S at 2.10 to 2.18 Å, where Ga had 4 S at 2.23 to 2.33 Å.", "A shallow level's depth isn't the hybrid's own, since the model takes its mass and permittivity from the study in r²SCAN. HSE06 often makes so wide a gap too narrow, by a few tenths of an eV or, in the widest, by over 2 eV, so levels may lie further from one edge or both than is given, and one just inside the true gap may be missed."]}, "run_times": {"this_property": ["Our DFT code, r²SCAN single point, 2 runs (10 atoms): 9 s (40 k-points) and 22 s (200 k-points) on 4 vCPUs (AMD EPYC).", "Our DFT code, r²SCAN single point with band energies, 3 runs (10 atoms): from 12 s (40 k-points, bands at 14 k-points) to 25 s (40 k-points, bands at 63 k-points) on 4 vCPUs (AMD EPYC), summing to 50 s.", "Our DFT code, HSE06 single point with band energies (10 atoms, 48 k-points, bands at 4 k-points): 66 s on 16 vCPUs (AMD EPYC).", "Our DFT code, r²SCAN DFPT Γ-point phonons, permittivity and Born charges with their ground state (10 atoms, 60 k-points, further k-points of its own for the field's response): 38 s on 16 vCPUs (AMD EPYC).", "pydefect, finite-size charge corrections, 20 runs: 1 to 3 s each on 4 vCPUs (AMD EPYC), summing to 48 s.", "Its runs, timed or not, include those on the perfect crystal, and the semilocal search for the defect's structures."]}}